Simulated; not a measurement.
{"formula": "Cs3Y2I9", "space_group": "P6_3/mmc", "property": "Bader charges", "method": {"name": "r²SCAN+rVV10, with Bader's analysis of the density", "program": "our DFT code", "known_error": "In our tests on over 100 crystals, our DFT code's and VASP's mean charges of an element differed by 0.01 e in the median, and by about 0.3 e at most, in perchlorates, where our DFT code's match a calculation with all the electrons."}, "notes": ["A Bader charge is not an oxidation state: in a salt it's usually smaller, and in an alloy it also counts how the atoms share the space.", "Our own script averages the atoms' charges, and gives any maximum of the density on a bond between two like atoms of a non-metal or metalloid to those atoms.", "The values leave out spin–orbit coupling.", "The remaining notes are on the crystal's structure and ground state.", "The gap of a halide in r²SCAN+rVV10 is typically 25 to 35% too narrow, by our tests.", "With spin–orbit coupling a gap in r²SCAN+rVV10 is usually too narrow, so it needn't be nearer the real one than the gap without."], "caution": "The crystal's structure or ground state is in some doubt; see the notes after the results.", "values": {"mean_charges_e": {"Cs": 0.86, "Y": 1.94, "I": -0.72}, "mean_basin_volumes_Å3": {"Cs": 43.0, "Y": 15.7, "I": 52.8}}, "structure": {"cell": {"a": 8.358, "c": 21.084}, "sites": [["Cs", "2b", 0, 0, 0.25], ["Cs", "4f", "1/3", "2/3", 0.0711], ["Y", "4f", "1/3", "2/3", 0.6549], ["I", "6h", 0.5006, 0.0012, 0.25], ["I", "12k", 0.1614, 0.3228, 0.5831]], "relaxed_in": "r²SCAN+rVV10", "starting_structure": "a measured one from the Crystallography Open Database"}, "ground_state": {"method": "r²SCAN+rVV10", "program": "our DFT code", "energy_above_hull_meV_per_atom": 1, "magnetic_order": "none"}, "notes_on_the_results": {"notes": ["The remaining notes are on the crystal's structure and ground state.", "The ground state's band edges weren't searched for again with spin–orbit coupling, so its gap with that may be too wide."]}, "run_times": {"this_property": ["Our DFT code, r²SCAN+rVV10 single point with Bader charges (28 atoms, 50 k-points): 31 s on 16 vCPUs (AMD EPYC)."]}}